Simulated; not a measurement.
{"formula": "Cu9Se8", "space_group": "P1", "property": "plasma frequency and Fermi velocity", "method": {"name": "r²SCAN", "program": "The DFT code and BoltzTraP2 26.3.1", "known_error": "In our tests on 28 metals, its plasma frequencies missed the measured ones by 13% in the median and were mostly too high, most of all in the magnets Fe and FeSn, at 1.7 and 2.6 times the measured."}, "notes": ["BoltzTraP2 interpolated the bands from 14642 irreducible k-points. The sums over the Fermi surface are at 300 K, without spin–orbit coupling. The plasma frequency is Drude's, unscreened. All electrons are taken to have one mean free path λ, which isn't calculated. Correlations that make electrons heavier are left out."], "values": {"plasma_frequency_eV": 4.26, "rms_fermi_velocity_1e5_m_per_s": 4.24, "resistivity_times_mean_free_path_1e-16_ohm_m2": 12.2, "lowest_plasma_frequency_eV": 3.36, "highest_plasma_frequency_eV": 4.64, "resistivity_times_mean_free_path_along_best_axis_1e-16_ohm_m2": 10.2, "resistivity_times_mean_free_path_along_worst_axis_1e-16_ohm_m2": 20.2}, "structure": {"cell": {"a": 3.874, "b": 3.884, "c": 25.622, "alpha": 85.76, "beta": 85.59, "gamma": 59.78}, "sites": [["Cu", "1a", 0, 0, 0], ["Cu", "1a", -0.0638, 0.9359, 0.2009], ["Cu", "1a", 0.1228, 0.1229, 0.6358], ["Cu", "1a", 0.2443, 0.2486, 0.265], ["Cu", "1a", 0.3121, 0.3093, 0.0754], ["Cu", "1a", 0.3742, 0.3731, 0.8799], ["Cu", "1a", 0.4964, 0.4988, 0.5135], ["Cu", "1a", 0.7484, 0.7478, 0.7576], ["Cu", "1a", 0.8695, 0.8734, 0.3921], ["Se", "1a", 0.0327, 0.0304, 0.9089], ["Se", "1a", 0.1546, 0.1558, 0.5434], ["Se", "1a", 0.2793, 0.2797, 0.168], ["Se", "1a", 0.4066, 0.405, 0.7871], ["Se", "1a", 0.5279, 0.5309, 0.4208], ["Se", "1a", 0.6558, 0.6542, 0.0389], ["Se", "1a", 0.7811, 0.78, 0.6652], ["Se", "1a", 0.9013, 0.9048, 0.298]], "relaxed_in": "r²SCAN", "starting_structure": "a calculated one from the Materials Project"}, "ground_state": {"method": "r²SCAN", "program": "dft", "energy_above_hull_meV_per_atom": 20, "magnetic_order": "none"}, "notes_on_the_results": {"notes": ["The plasma frequency is 4.64 eV along [1−10], 4.64 along [110] and 3.36 normal to the ab plane, with a root mean square of 4.26. On their own k-mesh, these sums have 0.75 states per eV and atom at the Fermi level.", "The resistivity times λ is 10.2 × 10⁻¹⁶ Ω m² along [1−10], 10.2 along [110] and 20.2 normal to the ab plane, with a harmonic mean of 12.2.", "The remaining notes are on the crystal's structure and ground state.", "The crystal's structure is within 0.1 Å of space group R3m."]}, "run_times": {"this_property": ["r²SCAN single point with band energies, 50 runs (17 atoms, 160 k-points): from 65 s (bands at 122 k-points) to 5.3 min (bands at 610 k-points) on 16 vCPUs, summing to 3.0 h.", "BoltzTraP2, band interpolation and Boltzmann transport, 4 runs (17 atoms, 19 bands): from 4 s (122 irreducible k-points) to 33 s (2,642 irreducible k-points) on 4 vCPUs (Intel Xeon), summing to 50 s.", "BoltzTraP2, band interpolation and Boltzmann transport, 2 runs (17 atoms, 19 bands): 63 s (7,051 irreducible k-points) and 11 min (14,642 irreducible k-points) on 32 vCPUs.", "Together these used 54 vCPU-hours."]}}